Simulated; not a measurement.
{"formula": "LiSr2ReN4", "space_group": "P2_1/m", "property": "surface energy and band edges", "of": {"face": "(1 0 -1)", "termination": "Li, with Sr at 0.32 Å beneath it as cut"}, "method": {"name": "r²SCAN on a slab, with HSE06 for the band edges that are marked so", "program": "dft", "known_error": "In our tests on ten faces, ionisation energies were on average 0.4 eV off in HSE06 and 0.8 in r²SCAN, and up to 1.1 and 1.7 too low (MgO), and seven faces' affinities 0.3 and 0.4 eV off on average, and up to 0.9 and 1.2; the surface energy is untested."}, "notes": ["The cut breaks 13.1 Sr–N (2.69 to 2.80 Å) and 4.4 Li–N (2.34 Å) bonds per nm², for the two new faces together.", "The slab is bare and stoichiometric. A learned potential (PET-OMat) chose its cut and starting positions, from which r²SCAN relaxed it, with its middle held. A reconstruction may have been missed.", "The values leave out spin–orbit coupling.", "The remaining notes are on the crystal's structure and ground state.", "The gap in r²SCAN is typically 20 to 30% too narrow, by our tests."], "values": {"surface_energy_J_per_m2": 0.53, "ionisation_energy_eV": 3.08, "electron_affinity_eV": 0.88, "ionisation_energy_hse06_eV": 3.5, "electron_affinity_hse06_eV": 0.64, "gap_at_face_eV": 2.2, "tensile_surface_stress_averaged_over_directions_N_per_m": 0.9, "outer_atoms_move_out_from_slab_middle_A": {"Li": -0.29}}, "structure": {"cell": {"a": 6.167, "b": 5.852, "c": 6.888, "beta": 106.51}, "sites": [["Li", "2e", 0.1904, 0.25, 0.3106], ["Sr", "2e", 0.7175, 0.25, 0.4311], ["Sr", "2e", 0.7614, 0.25, 0.9432], ["Re", "2e", 0.2168, 0.25, 0.798], ["N", "2e", 0.3817, 0.25, 0.0625], ["N", "2e", 0.3994, 0.25, 0.6283], ["N", "4f", 0.0302, 0.0054, 0.7482]], "relaxed_in": "r²SCAN", "starting_structure": "a calculated one from the Materials Project", "slab": {"atoms": 48, "thickness_A": 15.6, "surface_cell": {"a": 5.85, "b": 7.83, "gamma": 90.0}}}, "ground_state": {"method": "r²SCAN", "program": "dft", "energy_above_hull_meV_per_atom": 0, "magnetic_order": "none"}, "run_times": {"this_property": ["The learned potential PET-OMat, first guess at the structure, which DFT may not use (16 atoms): 10 s on 4 vCPUs (AMD EPYC).", "The learned potential PET-OMat, screening and relaxations of candidate slabs, 3 runs (at most 128 atoms): from 96 s (1 face) to 9.6 min (15 faces) on 16 vCPUs (AMD EPYC), summing to 14 min.", "r²SCAN relaxation in a fixed cell, 6 runs (cell with vacuum): from 15 s (32 atoms, 9 k-points, 6 steps) to 51 s (96 atoms, 6 k-points, 5 steps) on 16 vCPUs (AMD EPYC), summing to 2.9 min.", "r²SCAN single point, 6 runs: from 12 s (16 atoms, 60 k-points) to 34 s (32 atoms, 12 k-points, cell with vacuum) on 4 vCPUs (AMD EPYC), summing to 2.0 min.", "r²SCAN single point, 6 runs (cell with vacuum): from 13 s (64 atoms, 3 k-points) to 44 s (96 atoms, 8 k-points) on 16 vCPUs, summing to 2.3 min.", "r²SCAN single point with band energies, 3 runs (cell with vacuum): from 40 s (48 atoms, 12 k-points, bands at 22 k-points) to 91 s (96 atoms, 8 k-points, bands at 18 k-points) on 16 vCPUs (AMD EPYC), summing to 2.9 min.", "r²SCAN single point with band energies, 2 runs (16 atoms, bands at 1 k-point): 7 s (40 k-points) and 7 s (30 k-points) on 4 vCPUs (AMD EPYC).", "HSE06 single point with band energies (16 atoms, 40 k-points, bands at 1 k-point): 16 s on 16 vCPUs (AMD EPYC).", "HSE06 single point, 3 runs (cell with vacuum): from 23 s (32 atoms, 6 k-points) to 63 s (64 atoms, 3 k-points) on 16 vCPUs (AMD EPYC), summing to 1.9 min.", "Together these used 6.7 vCPU-hours.", "These runs were for 3 cuts of its faces together."]}}